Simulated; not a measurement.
{"formula": "Fe2PtCl8", "space_group": "C2/m", "property": "orbital make-up of the electronic states", "method": {"name": "r²SCAN+U+rVV10 (U = 2.5 eV on Fe), with Löwdin's projections of the states", "program": "our DFT code", "known_error": "In our tests on eleven compounds of Cr to Ni, VASP's U, which acts on other orbitals than our DFT code's, gave the d states 1 to 9 points more of the valence edge, in one made the lowest empty state another band's, and moved the d states' centre up by up to 0.4 eV and the anion's p down by up to 0.6 in the five where those were compared, while another choice of orbitals often changes a share by 10 to 60% of itself."}, "notes": ["Our DFT code projects the states on free atoms' orbitals, made orthogonal by Löwdin's method, and our own script averages over energy, so counts and shares are approximate.", "A shell's centre is the mean energy of the middle 80% of its filled states, over all its element's atoms, and its marks are the means around their 10% and 90% points. Its count includes its share of the bonds, so a formally empty shell has one too.", "Energies are from the valence-band top, and states are counted down to −12 eV, or −17 for Cl 3p. A shell may have gaps between its marks, so its centre is a mean and needn't be a level. Weight in a distant band can pull a mark far out, and the centre too.", "The U lowers the filled states of the shell that it acts on and raises the empty ones, so these figures depend on its size.", "The shares of the highest filled and the lowest empty state are means over any states that are degenerate with them. Those within 0.3 eV can differ, since a flatter band nearby can outweigh that state.", "The rest of the states lies in shells that aren't named, such as most elements' outer s, or in no orbital, as between the atoms. Most metals' empty p shells aren't projected on, so their neighbours' counts and shares take in part of that weight.", "These states are calculated without spin–orbit coupling, which would split Pt 5d.", "The remaining notes are on the crystal's structure and ground state.", "In our tests on five chlorides and bromides, the gap in r²SCAN with a U was up to 1.5 eV too narrow.", "With spin–orbit coupling a gap in r²SCAN+U+rVV10 is usually too narrow, so it needn't be nearer the real one than the gap without.", "r²SCAN+U+rVV10 can choose the wrong magnetic order, or give one to a crystal that really has none."], "values": {"filled_shells": {"Fe 3d": {"electrons_per_atom": 5.9, "centre_eV": -5.79, "lower_mark_eV": -6.7, "upper_mark_eV": -1.8}, "Pt 5d": {"electrons_per_atom": 8.6, "centre_eV": -1.62, "lower_mark_eV": -5.1, "upper_mark_eV": -0.1}, "Cl 3p": {"electrons_per_atom": 5.4, "centre_eV": -2.35, "lower_mark_eV": -4.7, "upper_mark_eV": -0.7}}, "shares_within_0.3_eV_of_the_valence_band_top_percent": {"Pt 5d": 59, "Cl 3p": 37, "Fe 3d": 2, "the rest": 3}, "shares_within_0.3_eV_of_the_conduction_band_bottom_percent": {"Fe 3d": 78, "Cl 3p": 17, "Pt 5d": 3, "the rest": 2}, "shares_of_the_highest_filled_state_percent": {"Pt 5d": 55, "Cl 3p": 42, "Fe 3d": 2, "the rest": 1}, "shares_of_the_lowest_empty_state_percent": {"Fe 3d": 66, "Cl 3p": 22, "Pt 5d": 10, "the rest": 2}}, "structure": {"cell": {"a": 12.664, "b": 6.719, "c": 6.808, "beta": 92.22}, "sites": [["Fe", "4i", 0.1745, 0, 0.3149], ["Pt", "2a", 0, 0, 0], ["Cl", "4i", 0.2122, 0, 0.6273], ["Cl", "4i", 0.3059, 0, 0.1261], ["Cl", "8j", 0.0484, 0.2382, 0.231]], "relaxed_in": "r²SCAN+U+rVV10 (U = 2.5 eV on Fe)", "starting_structure": "a calculated one from the Alexandria database"}, "ground_state": {"method": "r²SCAN+U+rVV10", "program": "our DFT code", "energy_above_hull_meV_per_atom": 134, "magnetic_order": "antiferromagnetic"}, "run_times": {"this_property": ["Our DFT code, r²SCAN+U+rVV10 single point with density of states (22 atoms, 4×4×4 k-mesh, 9×9×9 k-mesh for the density of states, spin-polarised): 3.0 min on 16 vCPUs (Intel Xeon)."]}}